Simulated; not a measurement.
{"formula": "C20H17F5N2O2", "space_group": "P1", "property": "effective masses", "method": {"name": "r²SCAN+rVV10 without spin–orbit coupling or phonons, as the bare bands' conductivity masses, averaged over each edge's carriers at 300 K", "program": "The DFT code and BoltzTraP2 26.3.1"}, "notes": ["A carrier's mass is the harmonic mean over directions.", "The distance to the next band is the least at one k-point, among the states within 0.1 eV of the edge.", "Values are capped at 50 mₑ. A heavier mass is only rough, and the interpolation's noise can make it far too light.", "Coordinates of k are in the reciprocal axes of the conventional cell.", "The remaining notes are on the crystal's structure and ground state.", "In a crystal of molecules, the gap in r²SCAN+rVV10 was typically 35 to 45% narrower than by G₀W₀ in our tests."], "caution": "Some of these results are doubtful; see the notes after them.", "structure": {"cell": {"a": 5.772, "b": 6.657, "c": 11.336, "alpha": 101.12, "beta": 88.68, "gamma": 92.41}, "sites": [["C", "1a", 0, 0, 0], ["C", "1a", -0.0228, 0.9258, 0.558], ["C", "1a", -0.0375, 0.213, 0.3251], ["C", "1a", 0.0273, 0.521, 0.733], ["C", "1a", 0.0449, 0.9149, 0.4241], ["C", "1a", 0.4943, 0.1184, 0.8187], ["C", "1a", 0.5358, 0.5054, 0.5225], ["C", "1a", 0.5758, 0.8218, 0.9184], ["C", "1a", 0.577, 0.1046, 0.6865], ["C", "1a", 0.5449, 0.0433, 0.2387], ["C", "1a", 0.6451, 0.0115, 0.8914], ["C", "1a", 0.6221, 0.2286, 0.211], ["C", "1a", 0.7149, 0.7231, 0.9864], ["C", "1a", 0.6791, -0.0548, 0.3084], ["C", "1a", 0.7479, 0.8167, 0.5726], ["C", "1a", 0.8107, 0.2107, 0.6768], ["C", "1a", 0.8592, 0.0994, 0.9336], ["C", "1a", 0.8353, 0.3121, 0.2529], ["C", "1a", 0.9283, 0.8113, 0.0268], ["C", "1a", 0.8916, 0.0263, 0.3548], ["H", "1a", 0.0374, 0.7344, 0.0792], ["H", "1a", -0.0089, 0.6767, 0.7773], ["H", "1a", 0.049, 0.7542, 0.3801], ["H", "1a", 0.085, 0.5145, 0.6403], ["H", "1a", 0.113, 0.8433, 0.5929], ["H", "1a", 0.1652, 0.0707, 0.0317], ["H", "1a", 0.1598, 0.4581, 0.7814], ["H", "1a", 0.2207, 0.981, 0.4232], ["H", "1a", 0.3182, 0.0511, 0.8151], ["H", "1a", 0.4055, 0.5701, 0.4743], ["H", "1a", 0.4098, 0.7523, 0.8866], ["H", "1a", 0.4484, 0.1864, 0.646], ["H", "1a", 0.478, 0.5113, 0.6151], ["H", "1a", 0.4855, 0.2807, 0.8598], ["H", "1a", 0.5695, 0.3492, 0.4781], ["H", "1a", 0.6569, 0.577, 1.0078], ["H", "1a", 0.9144, 0.2486, 0.9154], ["O", "1a", 0.7518, 0.6181, 0.5198], ["O", "1a", 0.8125, 0.406, 0.7362], ["N", "1a", -0.0096, 0.1361, 0.6214], ["N", "1a", 0.5667, 0.8926, 0.6255], ["F", "1a", -0.0799, 0.4836, 0.2209], ["F", "1a", 0.1674, 0.3009, 0.3626], ["F", "1a", 0.3435, -0.0432, 0.1964], ["F", "1a", 0.4947, 0.3229, 0.1435], ["F", "1a", 0.5976, 0.7624, 0.3266]], "relaxed_in": "r²SCAN+rVV10", "starting_structure": "a measured one from the Crystallography Open Database"}, "values": {"electron_mass_mₑ": 1.4, "electron_masses_by_direction_mₑ": {"at 2° from [110]": 0.95, "at 6° from [1−10]": 1.1, "normal to the ab plane": 5.9}, "electron_density_of_states_mass_mₑ": 1.5, "effective_density_of_conduction_states_at_300_K_per_cm3": 4.6e+19, "conduction_bottom_at": "Γ", "distance_to_the_next_conduction_band_eV": 0.16, "hole_mass_mₑ": 8.5, "hole_masses_by_direction_mₑ": {"along a": 2.9, "at 2° from b": "over 50", "normal to the ab plane": "over 50"}, "hole_density_of_states_mass_mₑ": 12, "effective_density_of_valence_states_at_300_K_per_cm3": 1e+21, "valence_top_at": "zone-boundary point k = (0, 0.5, 0)", "distance_to_the_next_valence_band_eV": 0.22}, "ground_state": {"method": "r²SCAN+rVV10", "program": "dft", "energy_above_hull_meV_per_atom": 336, "magnetic_order": "none"}, "notes_on_the_results": {"notes": ["The valence band comes within 0.02 eV of its top at Γ too.", "Holes, whose edge lies at the zone-boundary point k = (0, 0.5, 0): 2.90 mₑ along a, 160 at 2° from b and 3800 normal to the ab plane, with a harmonic mean of 8.55. Their band comes within 0.02 eV of that edge at Γ, where the gap counts as direct. Their density-of-states mass, with all bands and valleys, is 11.8 mₑ. At the edge's own wavevector, the next band lies 0.35 eV lower. Among the states within 0.1 eV of the edge, that vertical distance falls to about 0.22 eV.", "The remaining notes are on the crystal's structure and ground state.", "The crystal's relaxation moved far from the starting structure.", "Its volume ends 12% smaller and its cell's b ends 11% shorter than in the measured structure from which it began. The calculation leaves out thermal and zero-point expansion."], "on_the_method": {"known_error": "We have no test on crystals of molecules or on bands as narrow as its holes', whose masses depend strongly on the functional, and whose real carriers often hop as small polarons."}}, "run_times": {"this_property": ["r²SCAN+rVV10 single point with band energies, 6 runs (46 atoms, 24 k-points): from 11 s (bands at 1 k-point) to 59 s (bands at 320 k-points) on 16 vCPUs, summing to 4.2 min.", "BoltzTraP2, band interpolation and Boltzmann transport (46 atoms, 6 bands, 506 irreducible k-points): 6 s on 4 vCPUs (Intel Xeon).", "Together these used 67 vCPU-minutes."]}}